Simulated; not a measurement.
{"formula": "La6CoPd3", "space_group": "P2_1/c", "property": "magnetic ground state among collinear orders", "method": {"name": "r²SCAN", "program": "dft", "known_error": "On metals of V to Ni other than oxides and halides in our tests, it told rightly whether a magnet has a net moment or is an antiferromagnet in 82 of 96, made strong magnets' net moments 14% too large on average, and gave moments to 13 of 22 that have no magnetic order. Its competing phases and elements may have used any of our builds. Put on one zero, their energies agreed within 0.13 meV per atom in nine of ten, but about one magnetic run in fifty ended in another state."}, "notes": ["r²SCAN puts the magnetic metals Cr, Fe and Co too low in energy beside many of their compounds, so one that has been made can seem unstable, most of all where that element is among its competing phases."], "structure": {"cell": {"a": 7.025, "b": 7.699, "c": 12.848, "beta": 122.3}, "sites": [["La", "4e", 0.0891, 0.1914, 0.4206], ["La", "4e", 0.2358, 0.6678, 0.4305], ["La", "4e", 0.3984, 0.0572, 0.2448], ["Co", "2a", 0, 0, 0], ["Pd", "2d", 0.5, 0, 0.5], ["Pd", "4e", 0.2011, 0.1049, 0.7488]], "relaxed_in": "r²SCAN", "starting_structure": "a calculated one from the Alexandria database"}, "values": {"magnetic_order": "none", "kind_of_order_is_decided_in_this_method": true, "net_moment_μB_per_formula_unit": 0.0}, "ground_state": {"method": "r²SCAN", "program": "dft", "energy_above_hull_meV_per_atom": 68}, "notes_on_the_results": {"notes": ["No lower state came from starting with parallel or opposed spins."]}}